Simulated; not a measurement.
{"formula": "Ca2PoF2", "space_group": "I4/mmm", "property": "effective masses", "method": {"name": "r²SCAN without spin–orbit coupling or phonons, as the bare bands' conductivity masses, averaged over each edge's carriers at 300 K", "program": "The DFT code and BoltzTraP2 26.3.1", "known_error": "Without spin–orbit coupling, masses in compounds of Tl, Pb, Bi, Po or At can be far off, and in our tests on two lead chalcogenides were about four times the measured ones or more."}, "notes": ["A carrier's mass is the harmonic mean over directions.", "The distance to the next band is the least at one k-point, among the states within 0.1 eV of the edge.", "Spin–orbit coupling on its heavy atoms can change the masses markedly.", "Values are capped at 50 mₑ. A heavier mass is only rough, and the interpolation's noise can make it far too light.", "Coordinates of k are in the reciprocal axes of the conventional cell.", "The remaining notes are on the crystal's structure and ground state.", "Nearly all the compounds of Po from which the hull is built are copies of like elements' compounds, so a missing competing phase is likelier than usual.", "Without spin–orbit coupling, the gap in r²SCAN of a compound of Pb, Bi or Po can be far wider than the real one, as it is in PbTe and Bi₂Te₃.", "With spin–orbit coupling a gap in r²SCAN is usually too narrow, so it needn't be nearer the real one than the gap without."], "caution": "Some of these results are doubtful; see the notes after them.", "values": {"electron_mass_mₑ": 1.1, "electron_masses_by_direction_mₑ": {"in the ab plane": 0.74, "along c": 41}, "electron_density_of_states_mass_mₑ": 2.5, "effective_density_of_conduction_states_at_300_K_per_cm3": 9.8e+19, "conduction_bottom_at": "zone-boundary point k = (0.5, 0.5, 0)", "distance_to_the_next_conduction_band_eV": 1.56, "hole_mass_mₑ": 0.44, "hole_masses_by_direction_mₑ": {"in the ab plane": 0.29, "along c": "over 50"}, "hole_density_of_states_mass_mₑ": 3.7, "effective_density_of_valence_states_at_300_K_per_cm3": 1.8e+20, "valence_top_at": "zone-boundary point k = (0.5, 0, 0.5)", "distance_to_the_next_valence_band_eV": 1.87}, "structure": {"cell": {"a": 4.02, "c": 12.569}, "sites": [["Ca", "4e", 0, 0, 0.3479], ["Po", "2a", 0, 0, 0], ["F", "4d", 0, 0.5, 0.25]], "relaxed_in": "r²SCAN", "starting_structure": "a guess, made by putting other elements into another crystal's structure, with its cell estimated from like compounds, by learned potentials and a fit to DFT's volumes"}, "ground_state": {"method": "r²SCAN", "program": "dft", "energy_above_hull_meV_per_atom": 41, "magnetic_order": "none"}, "notes_on_the_results": {"notes": ["Holes, whose edge lies at the zone-boundary point k = (0.5, 0, 0.5): 0.29 mₑ in the ab plane and 2600 along c, with a harmonic mean of 0.44. Their density-of-states mass, with all bands and valleys, is 3.69 mₑ. At the edge's own wavevector, the next band lies 1.98 eV lower. Among the states within 0.1 eV of the edge, that vertical distance falls to about 1.87 eV.", "With spin–orbit coupling the valence top is at Γ, so the holes' masses may differ from these."]}, "run_times": {"this_property": ["r²SCAN single point with band energies, 7 runs (5 atoms, 100 k-points): from 5 s (bands at 1 k-point) to 36 s (bands at 252 k-points) on 4 vCPUs (Intel Xeon), summing to 2.1 min.", "BoltzTraP2, band interpolation and Boltzmann transport (5 atoms, 3 bands, 753 irreducible k-points): 33 s on 4 vCPUs (Intel Xeon).", "Together these used 11 vCPU-minutes."]}}